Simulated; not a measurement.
{"formula": "Mg6CoO8", "space_group": "Fm-3m", "property": "band gap and magnetic moments under pressure", "method": {"name": "r²SCAN+U (U = 2.3 eV on Co), from cells of slightly less and more volume with the shape and atoms relaxed, at 0 K", "program": "dft", "known_error": "In our tests of r²SCAN on nine mostly stiff crystals without moments, the gap's dE/d ln V was on average 1.0 eV from the measured one and its dE/dP 7 meV per GPa, though a soft crystal's error per GPa can be many times that, and those tests say nothing of a magnet's slopes."}, "notes": ["The remaining notes are on the crystal's structure and ground state.", "In our tests on oxides, the gap in r²SCAN with a U missed measured ones by 0.5 eV on average, and was about as often too wide as too narrow.", "r²SCAN+U can choose the wrong magnetic order, or give one to a crystal that really has none."], "caution": "Some of these results are doubtful; see the notes after them.", "structure": {"cell": {"a": 8.338}, "sites": [["Mg", "24d", 0, 0.25, 0.25], ["Co", "4a", 0, 0, 0], ["O", "8c", 0.25, 0.25, 0.25], ["O", "24e", 0.2278, 0, 0]], "relaxed_in": "r²SCAN+U (U = 2.3 eV on Co)", "starting_structure": "a calculated one from the Alexandria database"}, "values": {"gap_slope_with_pressure_meV_per_GPa": 7.9, "gap_slope_with_log_volume_eV": -1.22, "least_direct_gap_slope_with_log_volume_eV": null, "log_moment_slope_with_log_volume": 0.83, "hydrostatic_bulk_modulus_GPa": 154}, "ground_state": {"method": "r²SCAN+U", "program": "dft", "energy_above_hull_meV_per_atom": 0, "band_gap_eV": 2.23, "magnetic_order": "antiferromagnetic"}, "notes_on_the_results": {"notes": ["With 2% less and more volume (steps of 0.02 in ln V), and the shape and atoms relaxed, in the same magnetic order, the pressure changes by +3.20 and −2.95 GPa, which is a bulk modulus of 154 GPa.", "The r²SCAN+U gap changes by +24 meV when squeezed and by −25 meV when stretched, so dE/d ln V is −1.22 eV and dE/dP is 7.9 meV per GPa.", "The least direct gap changes by −18 meV when squeezed and by −25 meV when stretched. Those make no single slope. The squeezed side alone gives a dE/d ln V of 0.91 eV and the stretched side −1.25, and neither counts as a result.", "The integral of the spin density's size, which is 0.10 μB per atom, changes by −1.60% when squeezed and by +1.71% when stretched, so d ln m/d ln V is 0.83."]}, "run_times": {"this_property": ["r²SCAN+U relaxation in a fixed cell, 7 runs (30 atoms, 150 k-points, spin-polarised): from 25 s (1 step) to 53 s (3 steps) on 16 vCPUs (AMD EPYC), summing to 4.7 min.", "r²SCAN+U single point with band energies, 3 runs (30 atoms, 150 k-points, bands at 60 k-points, spin-polarised): 27 to 33 s each on 16 vCPUs (AMD EPYC), summing to 88 s.", "Together these used 98 vCPU-minutes."]}}